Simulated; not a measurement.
{"material": "amorphous Hf₅₆Ta₃₄Ba₁₀ oxide", "family": "amorphous high-κ oxides", "design": {"base": "Hf", "second": "Ta", "second_percent": 34, "third": "Ba", "third_percent": 10, "fourth": null, "fourth_percent": 0, "nitrogen": 0}, "nominal_atomic_percent": {"Ba": 3.26, "Hf": 18.24, "O": 67.43, "Ta": 11.07}, "method": "One cell of this glass, which learned potentials quenched from the melt and DFT then relaxed. One cell's values scatter about the glass's. Springs kept the hot anions from pairing. So fast a quench leaves more disorder than a real glass has, and the composition may really crystallise or unmix. VASP then calculated the cells in r²SCAN+rVV10 at one k-point, without spin. A cell counts as relaxed if no force is over 0.15 eV/Å. A learned potential proposes how the ions follow a strain or a field, and directions in which it slides are pinned. That can leave one cell's modulus a fifth too high. The moduli are Voigt's averages, an upper bound. Neighbours are counted within 1.32 times the cation's usual distance to its three nearest anions, and their means are over the cations. The mean bond length averages each kind of bond's median. The formation energy is from the elements' crystals and molecules, whose runs had their own cutoff and k-meshes, with no correction. The electrons' responses are plain r²SCAN's. The spectrum is of independent electrons on a finer mesh, with the empty bands raised by HSE06's shift. Tauc's line is fitted where α is 30,000 to 200,000 per cm, and no gap is given where it ends well below the cells' lowest transitions. The index is at 633 nm, from ε∞ in a finite field, with that spectrum's dispersion.", "check_against_measurements": {"summary": "Against measurements on dense films and bulk glasses of oxides and oxynitrides, this method's mean error, and its root-mean-square error in a change, were: density 1% low and 5% (45 cases); Young's modulus 18% low and 21% (29 cases); index 1% high and 3% (34 cases); dielectric constant κ 3% low and 37% (76 cases); Tauc gap 13% low and 23% (31 cases, and 1 with no value). Over amorphous materials of all sorts, they were 1% high and 2% for 50 bond lengths, and 1% high and 13% for 53 coordination numbers. No formation energy or thermal conductivity was compared.", "properties": {"density": {"bar": "met", "least_change_taken_as_resolved": "12%"}, "Young's modulus": {"bar": "missed, with an error in a change of 21% (23% among films), against a bar of 11% and 64% for predicting no change", "least_change_taken_as_resolved": "26%"}, "refractive index": {"bar": "missed, with an error in a change of 4.1% among films, against a bar of 3.5% and 19% for predicting no change", "least_change_taken_as_resolved": "7%"}, "dielectric constant κ": {"bar": "missed, with an error in a change of 37% (45% among films), against a bar of 15% and 90% for predicting no change", "least_change_taken_as_resolved": "57%"}, "Tauc gap": {"bar": "missed, with an error in a change of 23%, against a bar of 9% and 39% for predicting no change", "least_change_taken_as_resolved": "26%"}, "mean bond length": {"bar": "missed, with an error in a change of 2.7% among films, against a bar of 2% and 22% for predicting no change", "least_change_taken_as_resolved": "4%"}, "mean coordination number": {"bar": "missed, with an error in a change of 13% (15% among films), against a bar of 10% and 69% for predicting no change", "least_change_taken_as_resolved": "17%"}}}, "atoms_in_the_cell": {"Ba": 3, "Hf": 18, "O": 69, "Ta": 12}, "density_g_per_cm3": 8.647, "youngs_modulus_gpa": 131.03, "mean_coordination": 6.636, "mean_bond_length_angstrom": 2.182, "formation_energy_ev_per_atom": -3.448, "static_dielectric_constant": 19.938, "refractive_index": 2.103, "tauc_gap_ev": 4.876, "bulk_modulus_gpa": 103.982, "shear_modulus_gpa": 50.787, "electronic_dielectric_constant": 4.275, "hse06_gap_between_levels_at_gamma_ev": 4.585, "failures": [], "structure_from_the_learned_potential": {"cubic_cell_side_angstrom": 11.063, "positions_angstrom": {"Ba": [[5.945, 9.048, 8.29], [2.413, 1.352, 0.37], [4.01, 4.716, 8.063]], "Hf": [[10.154, 2.366, 2.882], [6.613, 6.791, 10.601], [5.024, 9.713, 4.64], [0.611, 5.333, 6.346], [0.302, 5.973, 2.388], [9.342, 7.723, 7.938], [2.403, 4.073, 3.758], [8.172, 6.613, 4.913], [5.68, 4.286, 4.024], [1.63, 8.746, 9.405], [8.191, 5.036, 2.042], [9.221, 0.564, 8.548], [0.967, 2.331, 7.292], [0.373, 5.581, 9.737], [9.558, 8.116, 0.33], [5.313, 3.788, 0.837], [6.307, 7.924, 2.301], [8.554, 0.314, 0.637]], "O": [[4.722, 10.92, 6.573], [4.757, 6.782, 9.758], [8.921, 3.548, 3.9], [2.507, 2.145, 3.287], [9.564, 4.475, 9.849], [2.257, 1.008, 6.174], [10.522, 1.41, 0.973], [2.078, 6.735, 9.903], [5.282, 2.222, 7.724], [7.91, 1.905, 5.758], [3.71, 10.903, 4.01], [10.506, 6.193, 0.489], [7.169, 0.628, 8.149], [4.95, 1.888, 0.346], [3.33, 8.242, 0.933], [1.233, 10.054, 7.815], [6.015, 3.329, 9.758], [7.15, 4.812, 5.577], [9.526, 6.111, 3.2], [7.182, 4.832, 0.186], [9.297, 9.77, 7.716], [0.559, 3.934, 2.788], [6.822, 5.998, 3.414], [2.278, 8.194, 3.529], [6.129, 8.494, 0.409], [4.813, 7.879, 3.675], [9.648, 5.532, 5.705], [8.022, 6.98, 1.214], [8.237, 7.85, 9.761], [10.568, 6.059, 8.004], [5.252, 6.175, 1.22], [1.293, 4.291, 8.15], [8.526, 0.886, 2.718], [7.076, 5.731, 8.748], [4.197, 3.951, 2.617], [6.815, 0.108, 10.773], [10.566, 0.772, 6.953], [1.697, 10.767, 2.396], [7.818, 7.559, 6.643], [0.148, 1.351, 4.16], [1.545, 9.802, 11.018], [8.438, 2.059, 10.235], [9.479, 10.18, 4.842], [6.225, 9.935, 2.864], [9.431, 3.643, 1.314], [10.546, 3.403, 6.38], [10.792, 7.982, 9.651], [9.541, 10.527, 10.225], [10.773, 1.968, 9.085], [2.219, 5.915, 1.65], [3.386, 9.283, 8.564], [2.328, 1.456, 8.642], [1.325, 5.909, 4.295], [7.868, 8.322, 3.795], [0.153, 8.156, 1.794], [8.225, 3.347, 7.735], [5.408, 2.554, 5.054], [3.709, 4.505, 10.865], [4.019, 5.41, 4.712], [4.072, 8.401, 5.951], [1.91, 3.699, 5.707], [8.777, 9.622, 1.633], [6.697, 3.63, 2.396], [1.154, 10.026, 5.021], [0.837, 3.819, 10.805], [10.72, 8.1, 6.43], [2.279, 6.562, 6.545], [4.449, 0.26, 9.251], [6.789, 10.707, 5.166]], "Ta": [[10.826, 9.97, 6.232], [7.734, 4.13, 9.322], [1.84, 8.988, 1.849], [3.133, 7.134, 4.911], [3.539, 6.384, 0.283], [8.737, 3.645, 5.834], [10.313, 2.859, 10.738], [1.951, 0.596, 4.2], [6.145, 1.358, 6.316], [3.071, 11.023, 7.741], [5.864, 1.337, 9.702], [8.05, 10.272, 3.643]]}}, "structure_relaxed_by_dft": {"cubic_cell_side_angstrom": 10.984, "positions_angstrom": {"Ba": [[6.028, 9.069, 8.445], [2.483, 1.435, 0.298], [4.011, 4.646, 7.936]], "Hf": [[10.145, 2.456, 2.881], [6.579, 6.692, 10.544], [4.881, 9.755, 4.613], [0.647, 5.249, 6.355], [0.378, 6.28, 2.526], [9.291, 7.6, 7.849], [2.349, 4.1, 3.588], [8.11, 6.634, 4.903], [5.628, 4.312, 4.029], [1.663, 8.554, 9.191], [8.25, 5.054, 2.066], [9.228, 0.481, 8.522], [1.01, 2.282, 7.18], [0.344, 5.535, 9.796], [9.424, 8.168, 0.291], [5.377, 3.695, 0.889], [6.179, 7.866, 2.308], [8.479, 0.35, 0.652]], "O": [[4.765, 10.819, 6.555], [4.721, 6.571, 9.745], [8.884, 3.671, 3.854], [2.232, 2.192, 3.005], [9.55, 4.396, 9.74], [2.273, 0.935, 6.071], [10.512, 1.37, 1.02], [2.087, 6.621, 9.935], [5.256, 2.135, 7.751], [7.927, 1.896, 5.616], [3.744, 0.112, 3.945], [10.399, 6.124, 0.607], [7.198, 0.615, 8.033], [5.058, 1.775, 0.397], [3.362, 8.057, 1.029], [1.268, 9.844, 7.627], [5.975, 3.305, 9.728], [7.083, 4.836, 5.569], [9.497, 6.256, 3.265], [7.209, 4.783, 0.21], [9.299, 9.634, 7.698], [0.414, 4.105, 2.813], [6.781, 6.003, 3.403], [1.907, 7.908, 3.295], [6.042, 8.408, 0.387], [4.641, 7.852, 3.737], [9.555, 5.539, 5.788], [7.939, 6.981, 1.232], [8.167, 7.78, 9.661], [10.621, 6.035, 7.997], [5.241, 6.053, 1.269], [1.362, 4.177, 8.095], [8.422, 0.956, 2.678], [7.095, 5.682, 8.682], [4.207, 3.795, 2.625], [6.84, 10.973, 10.556], [10.516, 0.714, 6.91], [1.79, 10.724, 2.315], [7.702, 7.568, 6.63], [0.093, 1.41, 4.253], [1.68, 9.701, 10.774], [8.409, 1.991, 10.15], [9.346, 10.132, 4.786], [6.074, 9.885, 2.83], [9.294, 3.539, 1.262], [10.452, 3.383, 6.413], [10.733, 7.879, 9.61], [9.522, 10.338, 10.257], [10.745, 1.866, 9.056], [2.275, 5.657, 1.814], [3.447, 9.094, 8.48], [2.306, 1.326, 8.52], [1.282, 5.871, 4.406], [7.693, 8.314, 3.801], [0.11, 8.26, 1.576], [8.072, 3.283, 7.654], [5.381, 2.629, 5.144], [3.688, 4.316, 10.878], [3.944, 5.43, 4.608], [3.466, 8.727, 5.73], [1.884, 3.603, 5.589], [8.62, 9.584, 1.668], [6.715, 3.657, 2.439], [1.086, 9.971, 4.79], [0.878, 3.773, 10.783], [10.593, 7.999, 6.259], [2.338, 6.485, 6.566], [4.404, 0.195, 9.212], [6.689, 10.713, 5.101]], "Ta": [[10.74, 9.879, 6.089], [7.704, 4.066, 9.279], [1.843, 9.01, 1.637], [2.957, 7.14, 4.815], [3.515, 6.186, 0.35], [8.672, 3.668, 5.797], [10.29, 2.786, 10.687], [1.897, 0.67, 4.115], [6.194, 1.357, 6.281], [3.082, 10.831, 7.625], [5.824, 1.306, 9.61], [7.917, 10.263, 3.58]]}}, "run_times": ["melt and quench on the learned potential PET-MAD-S 1.6 (with VASP's single points, to correct its pressure), 6 runs (97 to 102 atoms): 7,218 to 10,060 s each on 4 vCPUs (AMD EPYC, Intel Xeon).", "r²SCAN+rVV10 relaxation in VASP, 6 runs (97 to 102 atoms): 334 to 3,930 s each on 16 vCPUs (AMD EPYC, Intel Xeon).", "r²SCAN response to a field in VASP, 4 runs (97 to 102 atoms): 1,608 to 2,796 s each on 16 vCPUs (AMD EPYC).", "r²SCAN+rVV10 force constants in VASP, 4 runs (97 to 102 atoms): 677 to 1,007 s each on 16 vCPUs (AMD EPYC).", "r²SCAN+rVV10 elastic constants in VASP, 6 runs (97 to 102 atoms): 1,097 to 1,574 s each on 16 vCPUs (AMD EPYC, Intel Xeon).", "HSE06 levels in VASP, 4 runs (97 to 102 atoms): 214 to 366 s each on 16 vCPUs (AMD EPYC, Intel Xeon).", "r²SCAN optical spectrum in VASP, 4 runs (97 to 102 atoms): 642 to 1,405 s each on 16 vCPUs (AMD EPYC, Intel Xeon)."]}